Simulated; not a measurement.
{"formula": "Y2Pd", "space_group": "Pnma", "property": "plasma frequency and Fermi velocity", "method": {"name": "r²SCAN", "program": "The DFT code and BoltzTraP2 26.3.1", "known_error": "In our tests on 28 metals, its plasma frequencies missed the measured ones by 13% in the median and were mostly too high, most of all in the magnets Fe and FeSn, at 1.7 and 2.6 times the measured."}, "notes": ["BoltzTraP2 interpolated the bands from 315 irreducible k-points. The sums over the Fermi surface are at 300 K, without spin–orbit coupling. The plasma frequency is Drude's, unscreened. All electrons are taken to have one mean free path λ, which isn't calculated. Correlations that make electrons heavier are left out."], "caution": "The crystal's structure or ground state is in some doubt; see the notes after the results.", "structure": {"cell": {"a": 7.106, "b": 4.921, "c": 8.758}, "sites": [["Y", "4c", 0.0147, 0.25, 0.1689], ["Y", "4c", 0.1428, 0.25, 0.5837], ["Pd", "4c", 0.2408, 0.25, 0.9079]], "relaxed_in": "r²SCAN", "starting_structure": "a calculated one from the Open Quantum Materials Database"}, "values": {"plasma_frequency_eV": 2.43, "rms_fermi_velocity_1e5_m_per_s": 2.31, "resistivity_times_mean_free_path_1e-16_ohm_m2": 20.7, "lowest_plasma_frequency_eV": 1.73, "highest_plasma_frequency_eV": 3.12, "resistivity_times_mean_free_path_along_best_axis_1e-16_ohm_m2": 13.2, "resistivity_times_mean_free_path_along_worst_axis_1e-16_ohm_m2": 34.6}, "ground_state": {"method": "r²SCAN", "program": "dft", "energy_above_hull_meV_per_atom": 5, "magnetic_order": "none"}, "notes_on_the_results": {"notes": ["The plasma frequency is 3.12 eV along b, 2.25 along c and 1.73 along a, with a root mean square of 2.43. On their own k-mesh, these sums have 1.08 states per eV and atom at the Fermi level.", "The resistivity times λ is 13.2 × 10⁻¹⁶ Ω m² along b, 24.7 along c and 34.6 along a, with a harmonic mean of 20.7.", "The remaining notes are on the crystal's structure and ground state.", "Learned potentials relaxed some other structures of this formula and put them higher, and DFT didn't calculate them, so one may still be lower."]}, "run_times": {"this_property": ["r²SCAN single point with band energies, 5 runs (12 atoms, 144 k-points): from 11 s (bands at 54 k-points) to 27 s (bands at 320 k-points) on 16 vCPUs (AMD EPYC), summing to 85 s.", "BoltzTraP2, band interpolation and Boltzmann transport, 3 runs (12 atoms, 10 bands): from 3 s (54 irreducible k-points) to 4 s (315 irreducible k-points) on 4 vCPUs (AMD EPYC), summing to 10 s.", "Together these used 23 vCPU-minutes."]}}